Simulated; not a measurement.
{"formula": "LaRu4P3", "space_group": "P4/mmm", "property": "Mössbauer parameters", "of": {"nucleus": "99Ru"}, "method": {"name": "r²SCAN", "program": "dft", "known_error": "In our tests its isomer shifts missed 11 measured ones by 0.06 mm/s on average, of a range of 1.9."}, "notes": ["The parameters are for atoms at rest. Velocities are for the γ ray of 89.4 keV. The coupling is eQVzz, for the excited level's tabulated quadrupole moment Q of +231 mb (Stone, IAEA, INDC(NDS)-0833, 2021).", "The isomer shift is against Ru metal, from the density at the nucleus by a straight line that is fitted to the measured shifts of 11 sites. Four of those are complex ions, which we calculated in salts of our own choice. We haven't compared this nucleus's calculated couplings with measured ones."], "values": {"sites": {"Ru": {"isomer_shift_mm_per_s": -0.46, "quadrupole_coupling_mm_per_s": 0.23, "Vzz_1e21_V_per_m2": 3.01, "asymmetry": 0.25, "Vzz_axis": "along c"}}}, "structure": {"cell": {"a": 4.007, "c": 8.052}, "sites": [["La", "1a", 0, 0, 0], ["Ru", "4i", 0, 0.5, 0.3283], ["P", "1b", 0, 0, 0.5], ["P", "2h", 0.5, 0.5, 0.1933]], "relaxed_in": "r²SCAN", "starting_structure": "a calculated one from the Alexandria database"}, "ground_state": {"method": "r²SCAN", "program": "dft", "energy_above_hull_meV_per_atom": 39, "magnetic_order": "none"}, "notes_on_the_results": {"notes": ["By Löwdin's projections, Ru's d orbitals hold 7.50 electrons, and dxy + dx²−y² − (dxz + dyz)/2 − dz² is −0.10, with z along the axis of Vzz. These counts move charge from anions to cations, so they compare only between sites with like neighbours, and to about 0.03 electron. A positive imbalance makes Vzz more positive, but uneven p orbitals, which aren't counted, often outweigh it."]}, "run_times": {"this_property": ["r²SCAN single point with electric field gradients (8 atoms, 3,072 k-points): 11 s on 16 vCPUs (AMD EPYC).", "r²SCAN single point with electric field gradients (8 atoms, 1,440 k-points): 11 s on 4 vCPUs (AMD EPYC).", "r²SCAN single point (8 atoms, 648 k-points): 14 s on 4 vCPUs (AMD EPYC).", "Together these used 4.6 vCPU-minutes."]}}